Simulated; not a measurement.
{"formula": "SnS2", "space_group": "P-3m1", "property": "point defect", "of": {"defect": "S on Sn's site"}, "method": {"name": "HSE06 supercell at one k-point, with the atoms held where r²SCAN+rVV10 left them after a search in PBEsol, and corrected for its size", "program": "VASP 6.6.1, with our DFT code for the band gap and the permittivities, and pydefect 0.10.1 for the correction", "known_error": "This sort of defect wasn't checked systematically, but donors' levels deeper than 0.1 eV were 0.3 eV from measured ones on average, and anion vacancies' 0.5 eV."}, "notes": ["Charges from +2 to 0 were calculated, in a supercell of 54 atoms whose images lie 11.0 Å apart. There, at one mean-value k-point, away from Γ, VASP relaxed seven defect structures with PBEsol, and then, with r²SCAN+rVV10, the best at each charge that the defect held. A relaxation stops, often at its first step in the second functional, once it is predicted to gain under 4 meV more in the first or 8 meV in the second, and that gain is counted. One that runs out of steps may have up to 50 meV left. The size correction (after Kumagai and Oba) uses a static permittivity of 5.6 to 17.0 by axis.", "Only the nearest neighbours are listed, so longer bonds may be left out.", "The remaining notes are on the crystal's structure and ground state.", "The gap in r²SCAN+rVV10 is typically 20 to 30% too narrow, by our tests."], "caution": "Some of these results are doubtful; see the notes after them.", "structure": {"cell": {"a": 3.661, "c": 5.965}, "sites": [["Sn", "1a", 0, 0, 0], ["S", "2d", "1/3", "2/3", 0.2455]], "relaxed_in": "r²SCAN+rVV10", "starting_structure": "a measured one from the Crystallography Open Database"}, "values": {"host_band_gap_eV": 2.32, "stable_charges": [1, 0], "further_charges_may_be_stable": true, "transition_levels": [{"charges": "+1/0", "above_valence_band_eV": 0.26, "below_conduction_band_eV": 2.05}]}, "ground_state": {"method": "r²SCAN+rVV10", "program": "our DFT code", "energy_above_hull_meV_per_atom": 0, "magnetic_order": "none"}, "notes_on_the_results": {"notes": ["VASP then ran HSE06 on two of the defect's structures and on the perfect cell, with the atoms held. Those are the states that were stable in r²SCAN or might become so, and the hybrid hasn't tested any other charge. The valence-band top is the perfect cell's highest level, moved by r²SCAN's step from its k-point to the true top, and the gap of 2.3 eV is HSE06's by our DFT code. These values leave out spin–orbit coupling, which hardly changes the ground state's gap.", "As the Fermi level rises through the gap, the defect's charge goes from +1 to 0. (+1/0) lies 0.26 eV above the valence-band top and 2.05 eV below the conduction-band bottom. No negative state was found to be stable in the gap.", "Counting from the valence-band top, the study from r²SCAN+rVV10's energies, in the same gap, has (+1/0) at 0.30 eV.", "At a charge of +1, with one unpaired electron and 85% of the atoms' spin on seven S, it has 6 S at 2.40 to 2.43 Å, where Sn had 6 S at 2.57 Å. At a charge of 0, it has 6 S at 2.46 to 2.49 Å, where Sn had 6 S at 2.57 Å.", "No run was made at a negative charge, since the search stops where PBEsol shows no level of the defect's own for more electrons, so such a state isn't ruled out."]}, "run_times": {"this_property": ["Our DFT code, r²SCAN single point, 2 runs (3 atoms): 3 s (196 k-points) and 4 s (700 k-points) on 4 vCPUs.", "Our DFT code, r²SCAN single point with band energies, 4 runs (3 atoms): from 3 s (196 k-points, bands at 32 k-points) to 7 s (288 k-points, bands at 4 k-points) on 4 vCPUs, summing to 18 s.", "Our DFT code, HSE06 single point with band energies (3 atoms, 196 k-points, bands at 3 k-points): 13 s on 16 vCPUs (AMD EPYC).", "Our DFT code, r²SCAN DFPT Γ-point phonons, permittivity and Born charges with their ground state (3 atoms, 243 k-points, further k-points of its own for the field's response): 20 s on 4 vCPUs (AMD EPYC).", "pydefect, finite-size charge corrections, 6 runs: 2 to 3 s each on 4 vCPUs (AMD EPYC), summing to 14 s.", "Its runs, timed or not, include those on the perfect crystal, and the semilocal search for the defect's structures."]}}